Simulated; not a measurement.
{"formula": "PuPdPH", "space_group": "P-6m2", "property": "orbital make-up of the electronic states", "method": {"name": "r²SCAN, with Löwdin's projections of the states", "program": "our DFT code", "known_error": "In our tests on 61 crystals, our DFT code and VASP agreed within 0.05 eV on a centre and 1 point on a share nine times in ten, but another choice of orbitals often changes a share by 10 to 60% of itself, and typically moves a centre by 0.1 eV, or by 0.3 for an early metal's d and 0.7 for a metal's p."}, "notes": ["Our DFT code projects the states on free atoms' orbitals, made orthogonal by Löwdin's method, and our own script averages over energy, so counts and shares are approximate.", "The remaining notes are on the crystal's structure and ground state.", "A partly filled 5f shell has several states in r²SCAN, and a calculation can end in one that is up to 0.1 eV per atom above the lowest, with another gap and another ranking of the magnetic orders. In our tests, r²SCAN's volumes for metals with moments on plutonium ran from 6% too small to 10% too large.", "The ground state's moments on plutonium are the spins alone, without the orbital moments that spin–orbit coupling brings. The real moments on plutonium, and their order, may be quite different, and in many such metals they vanish.", "DFT can miss strong correlation in the 5f bands of plutonium, so the real states at the Fermi level may be quite different.", "r²SCAN can give a metal moments that are too large, or that the real one lacks, and can choose the wrong order."], "caution": "The crystal's structure or ground state is in some doubt; see the notes after the results.", "structure": {"cell": {"a": 4.208, "c": 3.923}, "sites": [["Pu", "1a", 0, 0, 0], ["Pd", "1d", "1/3", "2/3", 0.5], ["P", "1f", "2/3", "1/3", 0.5], ["H", "1c", "1/3", "2/3", 0]], "relaxed_in": "r²SCAN", "starting_structure": "a calculated one from the Alexandria database"}, "values": {"filled_shells": null, "shares_at_the_fermi_level_percent": null}, "ground_state": {"method": "r²SCAN", "program": "our DFT code", "energy_above_hull_meV_per_atom": 0, "magnetic_order": "ferrimagnetic"}, "notes_on_the_results": {"notes": ["A run for this analysis departs from the ground state's: a moment differs by 0.21 μB. So one of the two isn't converged, or they are in different states. For that reason its figures, which follow, don't count as the crystal's values. Filled states per atom, of the shells that this analysis covers, with their centre, and in brackets their mean energies around the 10% and the 90% mark: Pu 6d, 2.4 electrons at −3.95 eV (−9.79 to −0.72); Pu 5f, 5.3 electrons at −1.24 eV (−2.30 to −0.23); Pd 4d, 9.1 electrons at −4.00 eV (−5.94 to −1.70); P 3p, 3.6 electrons at −3.35 eV (−5.70 to −0.89); H 1s, 1.0 electrons at −5.87 eV (−7.36 to −1.75). Energies are from the Fermi level, and states are counted down to −12 eV, or −17 for Pu 6d and P 3p. A shell may have gaps between its marks, and a little weight in a distant band can pull either one far out. The d shell of Pu is wide enough to take in part of its neighbours' states, so its count can be too high. In reality the 5f states of Pu are much changed by spin–orbit coupling and by correlation, which are left out, so their figures are only a rough guide.", "A run for this analysis departs from the ground state's: a moment differs by 0.21 μB. So one of the two isn't converged, or they are in different states. For that reason its figures, which follow, don't count as the crystal's values. States at the Fermi level, per eV and per atom of each element: Pu 6d 0.197, Pu 5f 2.396, Pd 4d 0.185, P 3p 0.153 and H 1s 0.035. So the states there are 7% Pu 6d, 80% Pu 5f, 6% Pd 4d, 5% P 3p, 1% H 1s and 1% in other orbitals. The d shell of Pu is wide enough to take in part of its neighbours' states, so its share can be too high. All the states, of both spins, per eV and atom: 0.752 at the Fermi level. Below it they average 0.811 over 0.3 eV and 0.926 over 1.5 eV, and above it 1.001 and 0.519. Within 1.5 eV of the Fermi level, and averaged over about 0.1 eV, that density is highest (1.98) at the lower end of that range. It is lowest (0.11) at +1.35 eV. In reality the 5f states of Pu are much changed by spin–orbit coupling and by correlation, which are left out, so their figures are only a rough guide.", "The remaining notes are on the crystal's structure and ground state.", "In its magnetic order, a distortion shifts atoms by up to 0.05 Å, which is averaged out in the structure that is given."]}, "run_times": {"this_property": ["Our DFT code, r²SCAN single point with density of states, 2 runs (16 atoms, 1,224-point k-mesh for the density of states, spin-polarised): 8.1 min (225 k-points) and 14 min (784 k-points) on 16 vCPUs (Intel Xeon)."]}}